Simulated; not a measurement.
{"formula": "Ba3Ru2Sn7", "space_group": "Cmmm", "property": "orbital make-up of the electronic states", "method": {"name": "r²SCAN, with Löwdin's projections of the states", "program": "our DFT code", "known_error": "In our tests on 61 crystals, our DFT code and VASP agreed within 0.05 eV on a centre and 1 point on a share nine times in ten, but another choice of orbitals often changes a share by 10 to 60% of itself, and typically moves a centre by 0.1 eV, or by 0.3 for an early metal's d and 0.7 for a metal's p."}, "notes": ["Our DFT code projects the states on free atoms' orbitals, made orthogonal by Löwdin's method, and our own script averages over energy, so counts and shares are approximate.", "A shell's centre is the mean energy of the middle 80% of its filled states, over all its element's atoms, and its marks are the means around their 10% and 90% points. Its count includes its share of the bonds, so a formally empty shell has one too.", "Energies are from the Fermi level, and states are counted down to −12 eV, or −17 for Ba 5p, Sn 5s and Sn 5p. A shell may have gaps between its marks, so its centre is a mean and needn't be a level. Weight in a distant band can pull a mark far out, and the centre too.", "Densities of states are of both spins, and are converged to about 5%, except beside narrow peaks and in dips. Those at the Fermi level are averaged over about 0.1 eV, so beside a steep edge they take in its tail.", "The rest of the states lies in shells that aren't named, such as most elements' outer s, or in no orbital, as between the atoms. Most metals' empty p shells aren't projected on, so their neighbours' counts and shares take in part of that weight.", "The empty d shell of Ba is projected on for the shares, and not for the counts.", "The d shell of Ba is wide enough to take in part of the neighbours' states, so its weight at the Fermi level can be too high.", "These states are calculated without spin–orbit coupling, which would split Ba 5p and Sn 5p."], "structure": {"cell": {"a": 4.921, "b": 28.212, "c": 4.965}, "sites": [["Ba", "2a", 0, 0, 0], ["Ba", "4j", 0, 0.3156, 0.5], ["Ru", "4i", 0, 0.1235, 0], ["Sn", "2c", 0.5, 0, 0.5], ["Sn", "4i", 0, 0.2168, 0], ["Sn", "4i", 0, 0.4081, 0], ["Sn", "4j", 0, 0.089, 0.5]], "relaxed_in": "r²SCAN", "starting_structure": "a calculated one from the Alexandria database"}, "values": {"filled_shells": {"Ba 5p": {"electrons_per_atom": 6.0, "centre_eV": -13.42, "lower_mark_eV": -13.7, "upper_mark_eV": -12.4}, "Ru 4d": {"electrons_per_atom": 7.6, "centre_eV": -1.98, "lower_mark_eV": -3.7, "upper_mark_eV": -0.6}, "Sn 5s": {"electrons_per_atom": 1.6, "centre_eV": -7.12, "lower_mark_eV": -8.6, "upper_mark_eV": -4.1}, "Sn 5p": {"electrons_per_atom": 2.8, "centre_eV": -2.18, "lower_mark_eV": -6.0, "upper_mark_eV": -0.5}}, "states_at_the_fermi_level_per_eV_per_atom": 0.57, "mean_states_per_eV_per_atom_in_ranges_from_the_fermi_level": {"−1.5 to 0 eV": 0.77, "−0.3 to 0 eV": 0.55, "0 to 0.3 eV": 0.64, "0 to 1.5 eV": 0.5}, "shares_at_the_fermi_level_percent": {"Sn 5p": 46, "Ru 4d": 25, "Ba 5d": 21, "Sn 5s": 5, "the rest": 4}, "states_at_the_fermi_level_per_eV_per_atom_of_its_element": {"Ba 5d": 0.48, "Ru 4d": 0.86, "Sn 5s": 0.046, "Sn 5p": 0.45}}, "ground_state": {"method": "r²SCAN", "program": "our DFT code", "energy_above_hull_meV_per_atom": 118, "magnetic_order": "none"}, "notes_on_the_results": {"notes": ["Within 1.5 eV of the Fermi level the density of states, per eV and atom and averaged over about 0.1 eV, is highest (1.04) at −1.05 eV. Within 1.5 eV of the Fermi level it is lowest (0.29) at the upper end of that range."]}, "run_times": {"this_property": ["Our DFT code, r²SCAN single point with density of states, 2 runs (12 atoms, 448 k-points, 2,548-point k-mesh for the density of states): 63 to 79 s each on 16 vCPUs (AMD EPYC).", "Of these, the runs added for the analysis of the shells (methods run: r²SCAN) used 21 vCPU-minutes.", "Of these, the runs added for the analysis of the Fermi level (methods run: r²SCAN) used 17 vCPU-minutes.", "A calculation may also rest on runs that weren't added for it."]}}